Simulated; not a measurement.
{"formula": "ScFeCo2C", "space_group": "P4/mmm", "property": "relaxed structure and formation energy", "method": {"name": "r²SCAN", "program": "dft", "known_error": "On magnetic metals in our tests, it missed measured formation enthalpies by 0.08 eV per atom and volumes by 2% on average. Its competing phases and elements may have used any of our builds. Put on one zero, their energies agreed within 0.13 meV per atom in nine of ten, but about one magnetic run in fifty ended in another state."}, "notes": ["A learned potential took the relaxation's first steps, and DFT finished it. No distortion of lower symmetry was looked for, except any that an order of spins or orbitals brings, so the crystal may be unstable against one.", "The hull is built from a list of measured and predicted phases of these elements, in the same method. Most of those were relaxed by a learned potential and then loosely by DFT, which in a few left the potential's cell as it was.", "In our tests the cohesive energies of 22 transition metals missed by 0.4 eV per atom on average, and a compound carries its elements' errors in proportion.", "The states at the Fermi level are averaged over about 0.1 eV.", "Our list of phases has no other structure of this formula, so none was compared.", "r²SCAN puts the magnetic metals Cr, Fe and Co too low in energy beside many of their compounds, so one that has been made can seem unstable, most of all where that element is among its competing phases. In our tests, the formation energies of CoSb, Co₂P, Zr₂Co, HfCo₂, FeGe, FeSi and Cr₃Si lay about 0.1 to 0.2 eV per atom above measured ones, but those of Pt's alloys with Cr or Fe (CrPt₃, FePt, FePt₃ and Fe₃Pt) lay about as far below.", "r²SCAN can give a metal moments that are too large, or that the real one lacks, and can choose the wrong order."], "caution": "Some of these results are doubtful; see the notes after them.", "values": {"formation_energy_eV_per_atom": -0.119, "energy_above_hull_meV_per_atom": 224, "cohesive_energy_eV_per_atom": 5.27, "band_gap_eV": 0.0, "states_at_fermi_level_per_eV_per_atom": 0.37, "unenhanced_sommerfeld_coefficient_mJ_per_K2_per_mol_of_atoms": 0.88, "density_g_per_cm3": 6.8, "volume_Å3_per_atom": 11.27, "magnetic_order": "antiferromagnetic", "kind_of_order_is_decided_in_this_method": true, "net_moment_μB_per_formula_unit": 0.0, "dimensions_of_bonding": 3, "is_polar": false, "nearest_neighbours_Å": {"Co–C": 1.92, "Fe–C": 1.92, "Sc–Co": 2.71}, "neighbours": {"Sc": "8 Co at 2.71 Å and 4 Fe at 2.71 Å [cuboctahedron]", "Fe": "2 C at 1.92 Å (180° apart), 8 Co at 2.71 Å and 4 Sc at 2.71 Å", "Co": "2 C at 1.92 Å (180° apart), 4 Sc at 2.71 Å, 4 Fe at 2.71 Å and 4 Co at 2.71 Å", "C": "2 Fe at 1.92 Å and 4 Co at 1.92 Å [CFe₂Co₄ octahedron]"}, "shortest_distances_of_other_pairs_Å": {"Sc–Sc": 3.83, "Fe–Fe": 3.83}, "lowest_mixture_of_other_formulas": [{"formula": "Sc3CoC4", "space_group": "Immm", "share_of_atoms": 0.4, "formation_energy_eV_per_atom": -0.535, "structure_is_from": "the Materials Project"}, {"formula": "Fe3Co4", "space_group": "I4/mmm", "share_of_atoms": 0.35, "formation_energy_eV_per_atom": -0.189, "structure_is_from": "Alexandria"}, {"formula": "ScCo2", "space_group": "Fd-3m", "share_of_atoms": 0.15, "formation_energy_eV_per_atom": -0.275, "structure_is_from": "the Materials Project"}, {"formula": "FeCo", "space_group": "Pm-3m", "share_of_atoms": 0.1, "formation_energy_eV_per_atom": -0.219, "structure_is_from": "the Materials Project"}], "energy_above_that_mixture_meV_per_atom": 224}, "structure": {"cell": {"a": 3.835, "c": 3.831}, "sites": [["Sc", "1a", 0, 0, 0], ["Fe", "1c", 0.5, 0.5, 0], ["Co", "2e", 0, 0.5, 0.5], ["C", "1d", 0.5, 0.5, 0.5]], "relaxed_in": "r²SCAN", "before_relaxation": {"source": "a calculated one from the Alexandria database", "space_group": "P4/mmm", "cell": {"a": 3.811, "c": 3.83}, "sites": [["Sc", "1a", 0, 0, 0], ["Fe", "1c", 0.5, 0.5, 0], ["Co", "2e", 0, 0.5, 0.5], ["C", "1d", 0.5, 0.5, 0.5]]}}, "notes_on_the_results": {"notes": ["The formation energy is relative to hcp Sc (ferromagnetic in r²SCAN, unlike the real metal; the moments lower that metal by about 40 meV per Sc atom), ferromagnetic bcc Fe, ferromagnetic fcc Co (lower in r²SCAN than its usual form) and graphite.", "In its magnetic order, a distortion shifts atoms by up to 0.03 Å, which is averaged out in the structure that is given."]}, "run_times": {"relaxation_and_ground_state": ["The learned potential PET-OMat, first guess at the structure, which DFT may not use (5 atoms): 10 s on 4 vCPUs (AMD EPYC).", "r²SCAN single point, 18 runs: from 6 s (5 atoms, 150 k-points, spin-polarised) to 39 s (10 atoms, 384 k-points, spin-polarised, light settings) on 4 vCPUs (AMD EPYC), summing to 6.2 min.", "r²SCAN single point, 2 runs (10 atoms, spin-polarised, light settings): 11 s (384 k-points) and 11 s (7×7×7 k-mesh) on 16 vCPUs (AMD EPYC).", "r²SCAN relaxation, 4 runs (5 atoms, spin-polarised): from 18 s (588 k-points, 6 steps) to 31 s (588 k-points, 10 steps) on 4 vCPUs (AMD EPYC), summing to 91 s.", "r²SCAN relaxation, 3 runs (10 atoms, spin-polarised): from 15 s (384 k-points, 6 steps) to 38 s (392 k-points, 4 steps) on 16 vCPUs (AMD EPYC), summing to 73 s.", "r²SCAN single point, 4 runs (spin-polarised, light settings): from 20 s (5 atoms, 768 k-points) to 2.5 min (10 atoms, 384 k-points) on 4 vCPUs (AMD EPYC), summing to 3.5 min.", "r²SCAN single point (10 atoms, 384 k-points, spin-polarised, light settings): 2.5 min on 16 vCPUs (AMD EPYC).", "r²SCAN single point, with its SCF unconverged (10 atoms, 384 k-points, spin-polarised, light settings): 10 min on 4 vCPUs (AMD EPYC).", "r²SCAN single point with band energies (10 atoms, 810 k-points, bands at 175 k-points, spin-polarised): 21 s on 16 vCPUs (AMD EPYC).", "Together these used 2.6 vCPU-hours."]}}